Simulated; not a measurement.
{"formula": "Sr(OH)Cl", "space_group": "P6_3mc", "property": "infrared spectrum", "method": {"name": "r²SCAN, from the harmonic vibrations at Γ and the Born charges", "program": "dft", "known_error": "In our tests of r²SCAN on 200 measured infrared and Raman lines of 41 crystals, half of the frequencies were within 1.6% and nine in ten within 7%, soft ones worst, but no intensity was compared with a measurement."}, "notes": ["By symmetry, the optical modes are 4E2, seen in Raman spectra alone; 3A1 + 3E1, seen in both Raman and infrared spectra; and 4B1, seen in neither.", "Only a few kinds of bond are examined in naming a mode's motion, so it may also stretch others.", "The lines are at their harmonic, transverse frequencies. Stability away from Γ wasn't calculated. Intensities are areas, averaged over directions and for a mole of the formula as it's written. A relative one has the largest as 100, and is null where symmetry forbids the line. Brackets give the direction of the field that is absorbed. Only the main shares of the kinetic energy are given.", "Harmonic stretches of bonds to H lie several per cent above the real ones.", "The remaining notes are on the crystal's structure and ground state.", "The gap in r²SCAN is typically 20 to 30% too narrow, by our tests."], "structure": {"cell": {"a": 4.152, "c": 9.944}, "sites": [["Sr", "2b", "1/3", "2/3", 0], ["O", "2a", 0, 0, 0.066], ["H", "2a", 0, 0, 0.1631], ["Cl", "2b", "1/3", "2/3", 0.3124]], "relaxed_in": "r²SCAN", "starting_structure": "a calculated one from the Materials Project"}, "values": {"infrared_active_lines": 6, "strongest_line_cm-1": 617, "its_intensity_km_per_mol": 402, "total_intensity_km_per_mol": 1081, "highest_polar_longitudinal_frequency_cm-1": 3768, "lines": [{"frequency_cm-1": 48, "symmetry": "E2", "relative_intensity": null, "raman_active": true, "kinetic_energy": "Sr 71%, Cl 18%"}, {"frequency_cm-1": 112, "symmetry": "B1", "relative_intensity": null, "raman_active": false, "kinetic_energy": "Sr 80%"}, {"frequency_cm-1": 121, "symmetry": "E2", "relative_intensity": null, "raman_active": true, "kinetic_energy": "Cl 82%, Sr 16%"}, {"frequency_cm-1": 129, "symmetry": "E1 (⊥ c)", "relative_intensity": 30, "raman_active": true, "kinetic_energy": "Cl 74%, Sr 24%"}, {"frequency_cm-1": 176, "symmetry": "A1 (∥ c)", "relative_intensity": 30, "raman_active": true, "kinetic_energy": "Cl 63%, Sr 34%"}, {"frequency_cm-1": 200, "symmetry": "B1", "relative_intensity": null, "raman_active": false, "kinetic_energy": "Cl 93%"}, {"frequency_cm-1": 278, "symmetry": "A1 (∥ c)", "relative_intensity": 8, "raman_active": true, "kinetic_energy": "O 80%", "motion": "shifts OH groups"}, {"frequency_cm-1": 293, "symmetry": "E2", "relative_intensity": null, "raman_active": true, "kinetic_energy": "O 83%", "motion": "shifts OH groups"}, {"frequency_cm-1": 294, "symmetry": "E1 (⊥ c)", "relative_intensity": 78, "raman_active": true, "kinetic_energy": "O 83%", "motion": "shifts OH groups"}, {"frequency_cm-1": 306, "symmetry": "B1", "relative_intensity": null, "raman_active": false, "kinetic_energy": "O 75%, Sr 18%", "motion": "shifts OH groups"}, {"frequency_cm-1": 617, "symmetry": "E1 (⊥ c)", "relative_intensity": 100, "raman_active": true, "kinetic_energy": "H 96%", "motion": "turns OH groups"}, {"frequency_cm-1": 618, "symmetry": "E2", "relative_intensity": null, "raman_active": true, "kinetic_energy": "H 96%", "motion": "turns OH groups"}, {"frequency_cm-1": 3765, "symmetry": "A1 (∥ c)", "relative_intensity": 24, "raman_active": true, "kinetic_energy": "H 94%", "motion": "stretches O–H"}, {"frequency_cm-1": 3768, "symmetry": "B1", "relative_intensity": null, "raman_active": false, "kinetic_energy": "H 94%", "motion": "stretches O–H"}]}, "ground_state": {"method": "r²SCAN", "program": "dft", "energy_above_hull_meV_per_atom": 0, "magnetic_order": "none"}, "notes_on_the_results": {"notes": ["The Born charges, as means over directions and each element's atoms, are 2.35 for Sr, −1.53 for O, 0.34 for H and −1.16 for Cl. A line's dipole needn't follow from the mean Born charges, since their principal values run from −1.70 to −1.19 for O."]}, "run_times": {"this_property": ["r²SCAN DFPT Γ-point phonons, permittivity and Born charges with their ground state (8 atoms, 108 k-points, further k-points of its own for the field's response): 11 s on 16 vCPUs (AMD EPYC)."]}}